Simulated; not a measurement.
{"formula": "SnGe2O4", "space_group": "P4_2/mbc", "property": "lattice thermal conductivity", "of": {"temperature_K": 600}, "method": {"name": "the phonons' Boltzmann equation with three-phonon, four-phonon and isotope scattering, and wave-like tunnelling between branches, on forces from r²SCAN", "program": "The DFT code, phono3py 4.13 and FourPhonon 1.3, with our own scripts for the force constants", "known_error": "In our test of r²SCAN near 300 K on 7 crystals with such strongly damped phonons, it was typically a factor of 1.4 from the measured value, and mostly too low."}, "notes": ["The crystal is taken as perfectly ordered, and any mixing of its elements on one kind of site, as in a solid solution, would usually lower the conductivity, and greatly if their masses differ widely.", "The conductivity is a mean over directions, for the perfect lattice as it is at 0 K, whether or not that survives to this temperature.", "The force constants were fitted to the forces in 50 randomly displaced supercells, with Born charges found by perturbation theory with r²SCAN.", "The strongest bonds set the cubic forces' share, which says little of a loosely held atom.", "The carriers' medians are weighted by the heat that each mode carries, and that of the free path needn't be the product of the other two. These medians follow whichever modes still carry the heat, so more scattering can raise them.", "Branches are counted from the lowest at each wavevector.", "The phonons' mesh has 225 wavevectors, and a listed mode's share of the heat is that of all its equivalent wavevectors together. The modes nearest Γ also stand for the longer waves that the mesh misses, so their shares, and those of the lowest frequencies, depend on the mesh.", "Tunnelling between branches is in the conductivity, and is left out of the shares of the heat and of the medians.", "The grains' walls are taken to scatter every phonon. The values by axis within one grain have the bulk crystal's tunnelling.", "Wavevectors q are in the reciprocal axes of the conventional cell.", "The values leave out spin–orbit coupling.", "The remaining notes are on the crystal's structure and ground state.", "The gap in r²SCAN is typically 20 to 30% too narrow, by our tests."], "caution": "Some of these results are doubtful; see the notes after them.", "values": {"conductivity_W_per_m_K": 4.3, "conductivity_by_axis_W_per_m_K": {"a": 3.6, "b": 3.6, "c": 5.6}, "isotopically_pure_conductivity_W_per_m_K": 4.3, "conductivity_in_100_nm_grains_W_per_m_K": 3.0, "conductivity_by_axis_within_one_100_nm_grain_W_per_m_K": {"a": 2.5, "b": 2.5, "c": 4.0}, "frequency_below_which_heat_is_carried_in_100_nm_grains_cm-1": {"50%": 53, "90%": 190}, "percent_of_heat_by_the_lowest_three_branches_in_100_nm_grains": 67, "lattice_thermal_diffusivity_mm2_per_s": 1.6, "isochoric_heat_capacity_MJ_per_m3_K": 2.59, "heat_carriers": {"median_free_path_nm": 41, "median_speed_km_per_s": 2.7, "median_lifetime_ps": 13, "percent_of_heat_capacity_that_carries_half_the_heat": 0.62}, "frequency_below_which_heat_is_carried_cm-1": {"50%": 44, "90%": 138}, "percent_of_heat_by_frequency_cm-1": {"0 to 25": 10, "25 to 50": 47, "50 to 75": 24, "75 to 100": 6, "100 to 125": 2, "125 to 150": 2, "150 to 175": 2, "175 to 200": 1, "200 to 225": 1, "225 to 250": 1, "over 250": 5}, "percent_of_heat_by_branch": {"1": 31, "2": 24, "3": 22, "4": 4, "5": 2, "6": 1, "7 to 84": 17}, "modes_that_carry_the_most_heat": [{"branch": 3, "at": "q = (1/5, 0, 1/9)", "equivalent_wavevectors": 8, "frequency_cm-1": 47, "speed_km_per_s": 4.7, "lifetime_ps": 16, "percent_of_heat": 5.2}, {"branch": 3, "at": "q = (1/5, 0, 0)", "equivalent_wavevectors": 4, "frequency_cm-1": 32, "speed_km_per_s": 3.9, "lifetime_ps": 32, "percent_of_heat": 4.6}, {"branch": 3, "at": "q = (0, 0, 1/9)", "equivalent_wavevectors": 2, "frequency_cm-1": 36, "speed_km_per_s": 5.6, "lifetime_ps": 38, "percent_of_heat": 3.8}, {"branch": 1, "at": "q = (2/5, 1/5, 1/9)", "equivalent_wavevectors": 16, "frequency_cm-1": 37, "speed_km_per_s": 3.4, "lifetime_ps": 15, "percent_of_heat": 3.8}, {"branch": 1, "at": "q = (1/5, 0, 1/9)", "equivalent_wavevectors": 8, "frequency_cm-1": 27, "speed_km_per_s": 2.6, "lifetime_ps": 35, "percent_of_heat": 3.6}, {"branch": 2, "at": "q = (1/5, 0, 0)", "equivalent_wavevectors": 4, "frequency_cm-1": 28, "speed_km_per_s": 3.4, "lifetime_ps": 34, "percent_of_heat": 3.6}, {"branch": 2, "at": "q = (1/5, 0, 1/9)", "equivalent_wavevectors": 8, "frequency_cm-1": 31, "speed_km_per_s": 3.1, "lifetime_ps": 25, "percent_of_heat": 3.4}, {"branch": 1, "at": "q = (1/5, 0, 0)", "equivalent_wavevectors": 4, "frequency_cm-1": 21, "speed_km_per_s": 2.6, "lifetime_ps": 54, "percent_of_heat": 3.4}], "heat_capacity_weighted_anharmonic_linewidth_percent_of_frequency": 4.9, "cubic_forces_at_classical_thermal_displacements_percent_of_harmonic": 22, "four_phonon_percent_of_heat_carrying_phonons_scattering": 11, "tunnelling_percent_of_conductivity": 11}, "structure": {"cell": {"a": 8.339, "c": 6.073}, "sites": [["Sn", "4d", 0, 0.5, 0.25], ["Ge", "8h", 0.1585, 0.1711, 0], ["O", "8g", 0.3236, 0.8236, 0.25], ["O", "8h", 0.1082, 0.6269, 0]], "relaxed_in": "r²SCAN", "starting_structure": "a guess, made by putting other elements into another crystal's structure, and relaxing or resizing it with learned potentials"}, "ground_state": {"method": "r²SCAN", "program": "dft", "energy_above_hull_meV_per_atom": 142, "magnetic_order": "none"}, "notes_on_the_results": {"notes": ["The conductivity would be 11% higher without four-phonon scattering, and 1% lower in the relaxation-time approximation.", "Our own correction for the longest sound waves, which phono3py's mesh samples poorly, gives 14% of the conductivity.", "Tunnelling isn't calculated again for the mean values without four-phonon scattering, with one isotope of each element and in grains, but is held at 0.47 W/(m K).", "By the fitted force constants, the lowest optical mode at Γ is 75 cm⁻¹, with 72% of its kinetic energy on Ge, 17% on Sn and 12% on O; and the lowest mode of the waves that double the cell, at M, is 26 cm⁻¹, moving the atoms mostly perpendicular to c, with 46% of its kinetic energy on Sn, 36% on Ge and 18% on O. Under 40 cm⁻¹ the fit can be off by tens of cm⁻¹, and can hide a weak instability.", "At 600 K its phonons are strongly damped. Heat then also shifts their frequencies, which is left out, and can change the value by a third or more.", "A separate calculation of its harmonic spectrum, by frozen waves, found no imaginary mode at its own wavevectors."]}, "run_times": {"this_property": ["Drawing of randomly displaced supercells: 4 s on 4 vCPUs (AMD EPYC).", "r²SCAN single point, 50 runs: from 12 s (84 atoms, 4 k-points) to 69 s (140 atoms, 2×2×2 k-mesh) on 16 vCPUs (AMD EPYC), summing to 20 min.", "r²SCAN single point, 4 runs (84 atoms, 2 k-points): 26 to 30 s each on 4 vCPUs (AMD EPYC), summing to 1.9 min.", "r²SCAN DFPT permittivity and Born charges with their ground state (28 atoms, 54 k-points, further k-points of its own for the field's response): 47 s on 16 vCPUs (AMD EPYC).", "phono3py and FourPhonon, phonon Boltzmann transport with three-phonon scattering and randomly sampled four-phonon processes, after a fit of force constants to given forces (28 atoms, 225 three-phonon q-points): 3.9 min on 16 vCPUs (Intel Xeon).", "Together these used 6.6 vCPU-hours."]}}